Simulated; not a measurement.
{"formula": "VCoRuSi", "space_group": "F-43m", "property": "magnetic ground state among collinear orders", "method": {"name": "r²SCAN", "program": "dft", "known_error": "On metals of V to Ni other than oxides and halides in our tests, it told rightly whether a magnet has a net moment or is an antiferromagnet in 82 of 96, made strong magnets' net moments 14% too large on average, and gave moments to 13 of 22 that have no magnetic order."}, "notes": ["The moments are spins alone, and a site's is that within a sphere whose radius is about 0.4 of its atom's shortest bond.", "The polarisation is averaged over about 0.1 eV.", "r²SCAN puts the magnetic metals Cr, Fe and Co too low in energy beside many of their compounds, so one that has been made can seem unstable, most of all where that element is among its competing phases.", "r²SCAN can give a metal moments that are too large, or that the real one lacks, and can choose the wrong order."], "caution": "Some of these results are doubtful; see the notes after them.", "values": {"magnetic_order": "ferromagnetic", "kind_of_order_is_decided_in_this_method": true, "net_moment_μB_per_formula_unit": 2.0, "magnetisation_T": 0.48, "site_moments_μB": {"V": 0.53, "Co": 1.5, "Ru": 0.06}, "spin_polarisation_at_fermi_level_percent": 99, "whole_band_gap_of_the_insulating_spin_eV": 0.34, "list_of_orders": [{"order": "parallel spins", "energy_meV_per_magnetic_atom": 0}, {"order": "spins opposed in 1/4 of the Co–V pairs at 2.51 Å, half of the Co–Co pairs at 4.10 Å and 7/12 of the Co–V pairs at 4.81 Å (0.3 μB on V)", "energy_meV_per_magnetic_atom": 40}, {"order": "spins opposed in 2/3 of the Co–Co pairs at 4.10 Å (no moment on V)", "energy_meV_per_magnetic_atom": 40}]}, "structure": {"cell": {"a": 5.798}, "sites": [["V", "4a", 0, 0, 0], ["Co", "4c", 0.25, 0.25, 0.25], ["Ru", "4d", 0.75, 0.75, 0.75], ["Si", "4b", 0.5, 0.5, 0.5]], "relaxed_in": "r²SCAN", "starting_structure": "a calculated one from the Open Quantum Materials Database"}, "ground_state": {"method": "r²SCAN", "program": "dft", "energy_above_hull_meV_per_atom": 18}, "notes_on_the_results": {"notes": ["By their coarse meshes of k-points, the list's energies can be several meV off.", "This is the lowest state found from eight collinear starts. The list's distances and energies, per V or Co atom, are from rougher runs with fewer k-points, on the structure relaxed from parallel spins. With the two compared states relaxed and with the full k-points, the best other state lies 39 meV per V or Co atom higher. The list leaves out further states, from +44 up.", "It is a half-metal, with its gap in the minority spin."]}}